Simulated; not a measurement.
{"material": "amorphous SiO₂/largely crystalline HfO₂ with an oxide layer of 50% Gd and 50% Yb", "family": "dipole layers between amorphous silica and largely crystalline hafnia", "design": {"dopant": "Gd", "codopant": "Yb", "share": 50}, "added_cations_1e14_per_cm2": {"Gd": 3.63, "Yb": 3.63}, "method": "Learned potentials made this structure. NEP89 quenched the two films, and PET-MAD relaxed them, and then, with every mass set to 25 u, melted the middle of the stack at 5000 K, held it at 3200 K for 4.5 ps, cooled it to 1400 K in 9 ps and then to 100 K, and relaxed it. r²SCAN in VASP at 420 eV (PAW, Γ point, dipole correction) then relaxed it for up to 12 steps, towards 0.12 eV/Å. Atoms tagged 0 stayed where the potentials put them, and those tagged 2 moved as one body. A threshold shift is the vacuum step of a blank, which is the same stack with a layer of HfO₂, less this stack's. The learned potential is poor for open 4f shells, so it melted Y in place of Gd, and only the DFT relaxation tells the two apart. There Gd is trivalent, with its 4f electrons held in the core, so their levels are left out of the gap. The learned potential is poor for open 4f shells, so it melted Lu in place of Yb, and only the DFT relaxation tells the two apart. There Yb is trivalent, with its 4f electrons held in the core, so their levels are left out of the gap. Our DFT code has no PAW file of Eu, Gd or Yb with 4f in the core, so VASP calculated these cells. The undoped ones are our DFT code's.", "check_against_measurements": "This method missed its check: for six elements, differences between mean shifts were 0.32 V off, where 0.25 was allowed and predicting no change gives 0.44. That supports a large change's direction, and not its size. The other quantities are unchecked. Measured with Gd alone, in other stacks: about −0.35 V from a cap of unknown dose, though +0.11 V without the gate's silicon overlayer (Caraveo-Frescas et al., Applied Physics Letters, 2012). No measured shift was compared for Yb.", "limits": "There is no silicon channel, gate metal or fixed charge, and the layer was put at the interface by hand. The potentials have no explicit long-range electrostatics. PET-MAD's energies favour large dipoles more than r²SCAN's do, so it probably exaggerates differences between layers. The slab's free faces can set its gap. The melt's height is fixed by an assumed volume for each oxide, which the added thickness mostly repeats.", "note": "This is one small glass. Its step scatters from glass to glass by 0.6 to 1.2 V, depending on the layer, so only the mean of many is a prediction. A state's shares are of its weight inside VASP's PAW spheres, and another division would give other shares.", "zero_of_the_shifts": "The blank only adds HfO₂ to HfO₂, which should shift nothing, yet its vacuum step lies 0.26 ± 0.05 V from that of the stack with no layer, for an unknown cause. So the zero of these shifts is unsure by about that much, and those from the blank were mostly more negative than the measured ones.", "threshold_shift_of_all_cells_V": {"mean": -0.424, "standard_error": 0.083, "cells": 128, "mean_from_the_stack_with_no_layer": -0.159}, "r2SCAN": {"vacuum_step_hafnia_less_silica_eV": -0.262, "slab_gap_eV": 3.388, "highest_filled_state_shares": {"O": 0.94, "Si": 0.0, "Hf": 0.06, "Gd": 0.0, "Yb": 0.0}, "lowest_empty_state_shares": {"O": 0.28, "Si": 0.02, "Hf": 0.21, "Gd": 0.18, "Yb": 0.31}, "threshold_shift_V": -0.688, "largest_force_left_eV_per_angstrom": 0.167, "dopants": {"Gd": {"effective_coordination_number": 4.84, "oxygen_bond_angstrom": 2.283, "share_of_its_oxygens_on_Si": 0.39, "share_of_its_oxygens_on_Hf": 0.44}, "Yb": {"effective_coordination_number": 4.78, "oxygen_bond_angstrom": 2.188, "share_of_its_oxygens_on_Si": 0.29, "share_of_its_oxygens_on_Hf": 0.53}}, "Si_O_Si_bridges": 44, "oxygens_on_one_Si": 8, "O_O_bonds": 0}, "structure_from_the_learned_potentials": {"cell_angstrom": [10.5, 10.5, 29.0], "elements": "O O O O Si O O Si O O O Si O O Si O O Si O O O O O O O O O O Si O Si O Si O O Si O Si O O O O Si O Si O O Si O O Si Si Si O O Si O O O O O Si Si O Si Si O Si Si Si O O O O O O O O O O Hf Hf Hf Hf Hf O Hf O O Hf Hf O O O O O O O O Hf O O O Hf Hf O Hf O O Hf Hf O Hf O O Hf O O O O O O Hf O O Hf Hf Hf O O Hf Hf Hf O Hf O O O O O O O O O O O O Gd Yb O O O Yb Yb O Gd Yb Gd O O Gd O O O", "tags": "01000010101100001000110010110110011101110110101010101000111111100011011021212121222121112212122222112212122111122221211112211211211122221111122111111111111111111111", "positions_angstrom": [[1.927, 1.31, 7.567], [6.37, 6.81, 11.831], [3.949, 4.829, 5.796], [0.362, 1.265, 5.446], [1.901, 1.433, 5.934], [4.692, 8.739, 5.312], [4.574, 1.96, 14.404], [2.369, 4.428, 5.926], [1.261, 1.557, 12.158], [0.579, 6.617, 7.37], [8.777, 5.714, 11.578], [2.53, 5.304, 11.822], [9.398, 4.539, 7.147], [5.057, 4.369, 7.996], [8.849, 8.543, 5.992], [2.846, 0.21, 5.42], [0.859, 9.405, 11.959], [0.757, 1.27, 8.683], [10.086, 7.746, 5.27], [2.122, 8.178, 5.791], [9.435, 0.765, 11.438], [10.292, 3.653, 11.639], [7.41, 8.107, 5.359], [7.438, 3.297, 8.372], [5.271, 2.578, 9.889], [5.612, 6.641, 6.605], [4.821, 7.963, 9.507], [2.289, 8.204, 10.057], [5.364, 5.053, 6.566], [0.996, 5.967, 11.683], [4.444, 0.578, 13.486], [6.166, 9.104, 7.43], [8.04, 3.655, 6.895], [4.405, 1.002, 11.889], [10.438, 5.129, 9.459], [8.718, 8.247, 9.162], [9.86, 1.13, 7.879], [0.198, 0.342, 12.413], [3.003, 0.041, 14.07], [0.872, 2.519, 9.641], [2.357, 2.89, 5.372], [8.078, 9.61, 9.779], [7.319, 6.102, 10.822], [6.804, 4.389, 6.084], [1.155, 2.821, 11.179], [1.598, 4.3, 7.381], [3.909, 8.392, 12.09], [5.981, 8.136, 6.122], [6.914, 1.005, 11.169], [1.528, 5.65, 5.171], [5.393, 1.136, 10.605], [9.491, 1.085, 6.292], [6.07, 3.76, 9.133], [8.904, 10.156, 5.84], [3.611, 9.394, 7.618], [0.962, 7.053, 5.852], [5.682, 10.112, 13.828], [10.177, 8.129, 9.897], [7.816, 6.975, 9.543], [0.966, 10.432, 9.572], [6.598, 4.772, 10.264], [8.055, 10.352, 11.231], [3.717, 7.681, 10.663], [8.875, 8.168, 7.566], [4.966, 9.235, 8.509], [0.256, 5.11, 7.885], [3.54, 6.073, 10.836], [10.211, 5.221, 11.045], [3.306, 9.262, 6.018], [0.955, 9.012, 10.318], [5.118, 0.029, 9.467], [8.444, 2.309, 6.072], [2.571, 6.671, 23.767], [2.764, 0.24, 20.153], [2.567, 1.422, 23.77], [3.882, 0.544, 17.809], [6.069, 9.111, 23.826], [7.648, 7.598, 14.571], [4.316, 1.461, 21.816], [0.666, 7.102, 14.641], [9.57, 5.3, 22.295], [4.319, 2.714, 23.4], [0.82, 7.963, 23.397], [6.328, 2.795, 14.944], [7.818, 7.964, 23.397], [3.58, 8.184, 18.711], [2.582, 4.518, 18.144], [9.433, 0.34, 20.046], [7.818, 1.464, 21.815], [0.819, 2.713, 23.398], [9.522, 4.69, 18.349], [2.57, 9.111, 23.829], [8.345, 8.451, 18.716], [0.821, 4.185, 22.009], [0.815, 1.462, 21.814], [2.569, 3.862, 23.827], [9.568, 6.668, 23.768], [7.816, 6.713, 21.813], [10.198, 4.149, 14.44], [2.355, 9.737, 18.486], [6.067, 6.67, 23.767], [9.569, 3.859, 23.821], [9.398, 5.632, 20.066], [2.571, 0.05, 22.3], [9.777, 10.033, 18.176], [6.069, 1.421, 23.77], [6.069, 5.3, 22.296], [8.316, 3.146, 18.623], [4.608, 5.677, 17.969], [7.723, 6.81, 19.728], [4.361, 1.492, 19.657], [7.819, 9.436, 22.01], [6.069, 0.05, 22.3], [9.57, 9.108, 23.821], [6.07, 3.862, 23.824], [7.81, 1.557, 19.687], [4.317, 6.711, 21.81], [1.009, 0.525, 17.559], [2.768, 5.462, 20.012], [2.495, 3.39, 16.285], [9.682, 9.113, 16.302], [4.319, 4.184, 22.01], [4.319, 7.962, 23.397], [5.811, 8.769, 16.76], [9.837, 5.928, 16.714], [7.819, 2.714, 23.398], [6.549, 9.381, 18.397], [6.059, 4.184, 18.496], [4.319, 9.434, 22.011], [3.973, 3.194, 18.731], [0.601, 7.636, 16.605], [4.339, 6.702, 19.777], [9.571, 0.049, 22.298], [0.823, 9.436, 22.011], [2.569, 5.299, 22.297], [7.818, 4.186, 22.008], [6.043, 0.224, 19.96], [6.046, 5.474, 20.207], [6.096, 2.693, 19.864], [6.1, 3.281, 16.748], [0.778, 3.89, 18.479], [9.569, 1.417, 23.77], [0.818, 6.71, 21.813], [6.026, 7.968, 19.734], [2.875, 5.356, 13.362], [4.194, 7.434, 14.607], [0.658, 8.556, 18.525], [1.603, 4.946, 15.013], [8.794, 5.874, 14.774], [2.43, 3.765, 11.297], [2.326, 8.82, 16.308], [7.758, 1.509, 14.694], [9.132, 2.703, 13.5], [5.847, 8.001, 13.408], [7.857, 0.431, 17.924], [2.698, 1.273, 16.073], [4.124, 7.488, 16.656], [2.448, 8.37, 13.847], [2.134, 6.13, 16.885], [7.528, 5.609, 18.114], [8.236, 9.758, 14.679], [7.972, 9.39, 12.493], [10.153, 0.497, 13.904], [7.51, 4.15, 14.084]]}, "structure_after_r2SCAN": {"cell_angstrom": [10.5, 10.5, 29.0], "elements": "O O O O Si O O Si O O O Si O O Si O O Si O O O O O O O O O O Si O Si O Si O O Si O Si O O O O Si O Si O O Si O O Si Si Si O O Si O O O O O Si Si O Si Si O Si Si Si O O O O O O O O O O Hf Hf Hf Hf Hf O Hf O O Hf Hf O O O O O O O O Hf O O O Hf Hf O Hf O O Hf Hf O Hf O O Hf O O O O O O Hf O O Hf Hf Hf O O Hf Hf Hf O Hf O O O O O O O O O O O O Gd Yb O O O Yb Yb O Gd Yb Gd O O Gd O O O", "tags": "01000010101100001000110010110110011101110110101010101000111111100011011021212121222121112212122222112212122111122221211112211211211122221111122111111111111111111111", "positions_angstrom": [[1.927, 1.31, 7.567], [6.406, 6.827, 11.829], [3.949, 4.829, 5.796], [0.362, 1.265, 5.446], [1.901, 1.433, 5.934], [4.692, 8.739, 5.312], [4.754, 2.126, 14.327], [2.369, 4.428, 5.926], [1.26, 1.568, 12.147], [0.579, 6.617, 7.37], [8.807, 5.74, 11.573], [2.566, 5.334, 11.8], [9.398, 4.539, 7.147], [5.057, 4.369, 7.996], [8.849, 8.543, 5.992], [2.846, 0.21, 5.42], [0.862, 9.431, 11.976], [0.757, 1.27, 8.683], [10.086, 7.746, 5.27], [2.122, 8.178, 5.791], [9.456, 0.733, 11.367], [10.308, 3.67, 11.652], [7.41, 8.107, 5.359], [7.438, 3.297, 8.372], [5.268, 2.587, 9.88], [5.612, 6.641, 6.605], [4.841, 7.96, 9.493], [2.317, 8.248, 10.094], [5.364, 5.053, 6.566], [1.019, 5.978, 11.686], [4.549, 0.702, 13.51], [6.166, 9.104, 7.43], [8.04, 3.655, 6.895], [4.443, 1.016, 11.89], [10.452, 5.129, 9.46], [8.729, 8.238, 9.166], [9.86, 1.13, 7.879], [0.173, 0.368, 12.4], [3.107, 0.194, 14.119], [0.882, 2.527, 9.638], [2.357, 2.89, 5.372], [8.051, 9.574, 9.79], [7.344, 6.101, 10.82], [6.804, 4.389, 6.084], [1.167, 2.835, 11.174], [1.598, 4.3, 7.381], [3.99, 8.387, 12.089], [5.981, 8.136, 6.122], [6.928, 1.012, 11.12], [1.528, 5.65, 5.171], [5.401, 1.145, 10.59], [9.491, 1.085, 6.292], [6.073, 3.767, 9.137], [8.904, 10.156, 5.84], [3.611, 9.394, 7.618], [0.962, 7.053, 5.852], [5.737, 10.176, 13.871], [10.195, 8.147, 9.894], [7.848, 6.944, 9.525], [0.98, 10.438, 9.563], [6.611, 4.773, 10.268], [8.054, 10.354, 11.226], [3.746, 7.691, 10.662], [8.875, 8.168, 7.566], [4.966, 9.235, 8.509], [0.256, 5.11, 7.885], [3.539, 6.081, 10.763], [10.234, 5.235, 11.047], [3.306, 9.262, 6.018], [0.967, 9.034, 10.336], [5.097, 0.034, 9.46], [8.444, 2.309, 6.072], [2.659, 6.854, 23.787], [2.846, 0.401, 20.194], [2.655, 1.605, 23.79], [3.963, 0.683, 17.876], [6.157, 9.295, 23.846], [7.715, 7.696, 14.599], [4.404, 1.645, 21.836], [0.698, 7.224, 14.669], [9.658, 5.483, 22.316], [4.407, 2.898, 23.42], [0.908, 8.147, 23.418], [6.428, 3.052, 14.932], [7.906, 8.148, 23.417], [3.648, 8.344, 18.747], [2.674, 4.696, 18.216], [9.518, 0.494, 20.068], [7.906, 1.647, 21.835], [0.907, 2.897, 23.418], [9.59, 4.858, 18.368], [2.658, 9.295, 23.849], [8.43, 8.612, 18.778], [0.909, 4.369, 22.03], [0.903, 1.646, 21.834], [2.658, 4.046, 23.847], [9.656, 6.852, 23.788], [7.904, 6.897, 21.833], [10.384, 4.236, 14.511], [2.435, 9.896, 18.558], [6.155, 6.854, 23.788], [9.657, 4.043, 23.841], [9.479, 5.794, 20.081], [2.66, 0.233, 22.321], [9.849, 10.175, 18.211], [6.157, 1.605, 23.79], [6.157, 5.484, 22.317], [8.454, 3.282, 18.662], [4.689, 5.85, 18.011], [7.807, 6.964, 19.766], [4.453, 1.656, 19.706], [7.907, 9.62, 22.03], [6.157, 0.234, 22.32], [9.658, 9.292, 23.841], [6.158, 4.045, 23.844], [7.907, 1.715, 19.714], [4.405, 6.895, 21.831], [1.095, 0.665, 17.596], [2.861, 5.645, 20.048], [2.651, 3.546, 16.365], [9.747, 9.251, 16.345], [4.407, 4.368, 22.03], [4.407, 8.146, 23.418], [5.928, 8.935, 16.795], [9.908, 6.114, 16.743], [7.908, 2.898, 23.418], [6.639, 9.543, 18.448], [6.124, 4.357, 18.52], [4.407, 9.618, 22.031], [4.039, 3.359, 18.81], [0.686, 7.792, 16.653], [4.431, 6.875, 19.816], [9.659, 0.233, 22.318], [0.911, 9.62, 22.031], [2.658, 5.483, 22.318], [7.907, 4.37, 22.029], [6.136, 0.387, 19.999], [6.124, 5.637, 20.235], [6.193, 2.836, 19.827], [6.176, 3.523, 16.738], [0.861, 4.1, 18.473], [9.658, 1.601, 23.79], [0.906, 6.894, 21.833], [6.109, 8.118, 19.734], [2.984, 5.458, 13.314], [4.275, 7.522, 14.65], [0.738, 8.712, 18.542], [1.791, 5.089, 15.063], [9.026, 6.092, 14.739], [2.441, 3.78, 11.315], [2.4, 8.948, 16.313], [7.794, 1.708, 14.753], [9.264, 2.828, 13.62], [5.929, 8.06, 13.393], [7.946, 0.576, 17.956], [2.78, 1.41, 16.144], [4.214, 7.655, 16.702], [2.525, 8.505, 13.881], [2.223, 6.306, 16.948], [7.609, 5.754, 18.166], [8.186, 9.903, 14.784], [7.963, 9.436, 12.524], [10.125, 0.57, 13.887], [7.712, 4.32, 14.095]]}, "run_times": ["melt and quench of 2 cells with the learned potential PET-MAD, 64 runs (164 atoms): 2,868 to 4,470 s each on 4 vCPUs (AMD EPYC, Intel Xeon).", "r²SCAN relaxation in VASP, 128 runs (164 atoms): 917 to 5,126 s each on 16 vCPUs (AMD EPYC, Intel Xeon).", "HSE06 single point in VASP, 4 runs (164 atoms): 1,371 to 2,022 s each on 16 vCPUs (AMD EPYC, Intel Xeon)."]}